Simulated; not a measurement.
{"formula": "YSc2IrO8", "space_group": "Cmmm", "property": "band gap", "method": {"name": "HSE06, without phonons or spin–orbit coupling", "program": "dft", "known_error": "In our one test on a magnet of a 4d or 5d metal HSE06's gap was about 2 eV wider than the measured one, and in 44 magnetic insulators of 3d metals it missed by 0.7 eV on average."}, "notes": ["Whether the gap is direct is judged in the zone of the magnetic cell, which is twice as large as the crystal's primitive cell and folds its bands.", "HSE06 with spin–orbit coupling isn't set up here for magnets.", "Spin–orbit coupling, which is left out, may change this gap.", "An atomic sphere holds only a third to three quarters of a 4d or 5d ion's spin.", "The remaining notes are on the crystal's structure and ground state.", "Without a U, r²SCAN can turn an insulating oxide or halide with moments into a metal.", "The magnetic orders were compared without spin–orbit coupling, which is strong on Ir, and can change which is lowest.", "r²SCAN can give a metal moments that are too large, or that the real one lacks, and can choose the wrong order."], "caution": "Some of these results are doubtful; see the notes after them.", "values": {"band_gap_eV": 0.78, "gap_type": "indirect, but nearly direct", "least_direct_gap_eV": 0.81, "band_gap_with_spin_orbit_eV": null, "sizes_of_the_largest_moments_within_atomic_spheres_μB": {"Ir": 0.87, "O": 0.23}}, "structure": {"cell": {"a": 6.802, "b": 6.812, "c": 6.48}, "sites": [["Y", "2a", 0, 0, 0], ["Sc", "4l", 0, 0.5, 0.2427], ["Ir", "2d", 0, 0, 0.5], ["O", "4i", 0, 0.3161, 0], ["O", "4j", 0, 0.2788, 0.5], ["O", "8o", 0.1939, 0, 0.2895]], "relaxed_in": "r²SCAN", "starting_structure": "a calculated one from the Alexandria database"}, "ground_state": {"method": "r²SCAN", "program": "dft", "energy_above_hull_meV_per_atom": 111, "band_gap_eV": 0.0, "band_gap_with_spin_orbit_eV": 0.0, "magnetic_order": "antiferromagnetic"}, "notes_on_the_results": {"notes": ["HSE06 can hold up moments and open a false gap in a compound of a 4d or 5d metal that is really a metal, as many ruthenates and molybdates are.", "The structure was relaxed as a metal's, since r²SCAN leaves it no gap."]}, "run_times": {"this_property": ["HSE06 single point with band energies, 2 runs (24 atoms, 64 k-points, spin-polarised): 1.7 min (bands at 6 k-points) and 2.3 min (bands at 4 k-points) on 16 vCPUs (AMD EPYC).", "HSE06 single point with band energies (24 atoms, 64 k-points, bands at 6 k-points, spin-polarised): 87 s on 32 vCPUs (AMD EPYC).", "PBEsol+U single point, 6 runs (24 atoms, 16 k-points, spin-polarised): 10 to 13 s each on 4 vCPUs (AMD EPYC), summing to 68 s.", "PBEsol+U search for the lowest filling of the orbitals (24 atoms, 16 k-points, spin-polarised, light settings): 17 s on 4 vCPUs (AMD EPYC).", "Together these used 1.9 vCPU-hours."]}}